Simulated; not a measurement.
{"formula": "SrInGa2", "space_group": "Pnma", "property": "orbital make-up of the electronic states", "method": {"name": "r²SCAN, with Löwdin's projections of the states", "program": "our DFT code", "known_error": "In our tests on 61 crystals, our DFT code and VASP agreed within 0.05 eV on a centre and 1 point on a share nine times in ten, but another choice of orbitals often changes a share by 10 to 60% of itself, and typically moves a centre by 0.1 eV, or by 0.3 for an early metal's d and 0.7 for a metal's p."}, "notes": ["Our DFT code projects the states on free atoms' orbitals, made orthogonal by Löwdin's method, and our own script averages over energy, so counts and shares are approximate.", "A shell's centre is the mean energy of the middle 80% of its filled states, over all its element's atoms, and its marks are the means around their 10% and 90% points. Its count includes its share of the bonds, so a formally empty shell has one too.", "Energies are from the Fermi level, and states are counted down to −17 eV. A shell may have gaps between its marks, so its centre is a mean and needn't be a level. Weight in a distant band can pull a mark far out, and the centre too.", "Densities of states are of both spins, and are converged to about 5%, except beside narrow peaks and in dips. Those at the Fermi level are averaged over about 0.1 eV, so beside a steep edge they take in its tail.", "The rest of the states lies in shells that aren't named, such as most elements' outer s, or in no orbital, as between the atoms. Most metals' empty p shells aren't projected on, so their neighbours' counts and shares take in part of that weight.", "The empty d shell of Sr is projected on for the shares, and not for the counts.", "The d shell of Sr is wide enough to take in part of the neighbours' states, so its weight at the Fermi level can be too high.", "These states are calculated without spin–orbit coupling, which would split In 5p."], "structure": {"cell": {"a": 7.63, "b": 4.444, "c": 11.775}, "sites": [["Sr", "4c", 0.1363, 0.25, 0.1371], ["In", "4c", 0.1568, 0.25, 0.4407], ["Ga", "4c", 0.0304, 0.25, 0.6618], ["Ga", "4c", 0.1866, 0.25, 0.849]], "relaxed_in": "r²SCAN", "starting_structure": "a calculated one from the Alexandria database"}, "values": {"filled_shells": {"In 5s": {"electrons_per_atom": 1.1, "centre_eV": -5.76, "lower_mark_eV": -9.2, "upper_mark_eV": -2.1}, "In 5p": {"electrons_per_atom": 2.1, "centre_eV": -3.07, "lower_mark_eV": -8.0, "upper_mark_eV": -0.7}, "Ga 4s": {"electrons_per_atom": 1.1, "centre_eV": -6.39, "lower_mark_eV": -9.2, "upper_mark_eV": -2.5}, "Ga 4p": {"electrons_per_atom": 2.5, "centre_eV": -2.63, "lower_mark_eV": -6.9, "upper_mark_eV": -0.5}}, "states_at_the_fermi_level_per_eV_per_atom": 0.32, "mean_states_per_eV_per_atom_in_ranges_from_the_fermi_level": {"−1.5 to 0 eV": 0.47, "−0.3 to 0 eV": 0.35, "0 to 0.3 eV": 0.27, "0 to 1.5 eV": 0.28}, "shares_at_the_fermi_level_percent": {"Ga 4p": 51, "Sr 4d": 24, "In 5p": 17, "Ga 4s": 4, "In 5s": 2, "the rest": 3}, "states_at_the_fermi_level_per_eV_per_atom_of_its_element": {"Sr 4d": 0.3, "In 5s": 0.03, "In 5p": 0.21, "Ga 4s": 0.023, "Ga 4p": 0.32}}, "ground_state": {"method": "r²SCAN", "program": "our DFT code", "energy_above_hull_meV_per_atom": 30, "magnetic_order": "none"}, "notes_on_the_results": {"notes": ["Within 1.5 eV of the Fermi level the density of states, per eV and atom and averaged over about 0.1 eV, is highest (0.59) at −0.85 eV. It stays above half of that from −2.63 to +0.03 eV, which reaches beyond those 1.5 eV. Within 1.5 eV of the Fermi level it is lowest (0.22) at +0.80 eV."]}, "run_times": {"this_property": ["Our DFT code, r²SCAN single point with density of states, 2 runs (16 atoms, 120 k-points, 810-point k-mesh for the density of states): 64 to 85 s each on 16 vCPUs (Intel Xeon).", "Of these, the runs added for the analysis of the shells (methods run: r²SCAN) used 23 vCPU-minutes.", "Of these, the runs added for the analysis of the Fermi level (methods run: r²SCAN) used 17 vCPU-minutes.", "A calculation may also rest on runs that weren't added for it."]}}